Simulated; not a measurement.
{"reaction": "Zn(NH2)(NMe2) → Zn(NMe2) + NH2", "what": "Loss of NH2 from amido(dimethylamido)zinc as a radical, in the gas", "ligands": {"NH2": "amido", "NMe2": "dimethylamido"}, "about": "Each species is calculated as one uncharged molecule in vacuum, in its lowest form found, whatever its form in a real solid, liquid or vapour. Molecules are chosen to fill series, and some have never been made.", "series": ["Loss of X from Zn(NMe2)X as a radical, in the gas", "Loss of NH2 from Zn(NH2)Z as a radical, in the gas"], "method": {"program": "The DFT code, in Gaussian basis sets, with all electrons and scalar relativity (X2C).", "structures": "Shapes, conformers and spins were searched with the learned potential OrbMol-v2. The lowest few of each spin were then relaxed in PBE0-D3(BJ), which also gave the harmonic vibrations. That used x2c-TZVPPall on C and H, and the energies' basis on other atoms.", "energies": "Single points on those structures, each with a search for lower electronic states, in x2c-TZVPPall (quadruple zeta from K on) with added diffuse functions, and with no counterpoise correction. Open shells are unrestricted, and so is a singlet where that lowers it. Each species has the spin that is lowest in ωB97M-V, which is the main method. ωB97M(2) is a double hybrid.", "CCSD(T)": "On restricted Hartree–Fock orbitals, in x2c-TZVPPall, plus MP2's change on going to x2c-QZVPPall with added diffuse functions. Hf to Hg instead have cc-pwCVTZ-PP and cc-pwCVQZ-PP, with core potentials. The valence is correlated, with any shells just under it, and the rest is frozen. It isn't extrapolated to a complete basis.", "thermal_terms": "An ideal gas at 1 bar, of rigid rotors with PBE0-D3(BJ)'s unscaled harmonic vibrations. The entropy of modes under about 100 cm⁻¹ is damped by Grimme's formula. Only one conformer counts, so entropies and free energies of floppy molecules are rough. All the methods share these terms, and the spin–orbit shift.", "charges_and_bond_orders": "Intrinsic charges and spin populations come from the DFT code's own form of intrinsic atomic orbitals, and bond orders are Wiberg–Mayer indices in similar orbitals.", "spin_orbit_coupling": "Only degenerate radicals' first-order lowering is counted, from their PBE0 orbitals, or for a free atom from the DFT code's built-in PBE atom."}, "check_against_measurements": "This reaction counts as unchecked, as the check had too few cases like it. On 36 measured main-group bond enthalpies (nearly all to H, halogens or alkyls, and none of them to Ga or In), ωB97M-V is off by a mean of 10 kJ/mol (3.1%), and passes the marks that were set beforehand.", "check_of_the_search": "Of 139 random reactions that were searched again, with 2.5 times the effort and other random starts, 0 of 263 species and 2 of 32 saddles came out over 4 kJ/mol lower. The largest fall in a barrier was 41 kJ/mol (13%). The reaction enthalpies moved by a mean of 0.1 kJ/mol (0.04%). That leaves out 1 whose repeat hadn't ended.", "products_less_reactants": {"enthalpy_at_298_K_kJ_per_mol": {"ωB97M-V": 357.4, "PBE0-D3(BJ)": 340.6, "r²SCAN-D4": 333.1, "ωB97M(2)": 362.6, "CCSD(T)": 365.4}, "agreement": "The 5 values agree on its sign. They span 32 kJ/mol, or 9% of ωB97M-V's.", "its_parts_kJ_per_mol": {"ωB97M-V electronic energy": 371.8, "spin–orbit shift": 0.0, "PBE0-D3(BJ) zero-point energy": -17.8, "heating to 298 K": 3.3}, "PBE0-D3(BJ)_entropy_at_298_K_J_per_mol_K": 153, "ωB97M-V_Gibbs_energy_at_1_bar_kJ_per_mol": {"298 K": 312, "500 K": 279, "700 K": 248}, "D3(BJ)_dispersion's_part_of_PBE0's_value_kJ_per_mol": 3.6}, "the_broken_bond_in_PBE0-D3(BJ)": {"ligand": "NH2", "distances_Å": {"Zn–N": 1.797}, "bond_order": 0.58, "relaxed_force_constant_N_per_m": 308, "ligand's_intrinsic_charge_e": -0.66, "ligand's_Bader_charge_e": -0.53, "electronic_energy_to_part_the_unrelaxed_fragments_kJ_per_mol": 363, "their_relaxation_afterwards_kJ_per_mol": {"the rest": -6, "the ligand": -2}}, "ceilings_on_the_rate": {"method": "A rough ceiling, as no path was searched: the equilibrium constant, times the rate at which the two products would rejoin if every collision of hard spheres 5 Å across did so, and at most kT/h. A barrier to rejoining, a change of spin or the need to line up makes the real rate lower, perhaps by powers of ten. It's the forward rate alone, in the high-pressure limit, so a small molecule at a reactor's pressure can be far slower, and a surface far faster. The rates aren't checked against measurements, and an error of 10 kJ/mol changes one 8-fold at 300 °C. The methods share their entropies, whose error can be tenfold too, and isn't in the spread.", "200 °C": {"log10_of_the_rate_per_s": {"ωB97M-V": -21.3, "PBE0-D3(BJ)": -19.5, "r²SCAN-D4": -18.6, "ωB97M(2)": -21.9, "CCSD(T)": -22.2}, "spread_across_methods_in_powers_of_ten": 3.6, "in_ωB97M-V": {"set_by": "the products' parting", "ΔH_kJ_per_mol": 356, "log10_of_the_prefactor_of_exp(−ΔH/RT)_per_s": 18.0}}, "300 °C": {"log10_of_the_rate_per_s": {"ωB97M-V": -14.4, "PBE0-D3(BJ)": -12.9, "r²SCAN-D4": -12.2, "ωB97M(2)": -14.9, "CCSD(T)": -15.2}, "spread_across_methods_in_powers_of_ten": 2.9, "in_ωB97M-V": {"set_by": "the products' parting", "ΔH_kJ_per_mol": 356, "log10_of_the_prefactor_of_exp(−ΔH/RT)_per_s": 18.0}}, "400 °C": {"log10_of_the_rate_per_s": {"ωB97M-V": -9.6, "PBE0-D3(BJ)": -8.3, "r²SCAN-D4": -7.7, "ωB97M(2)": -10.0, "CCSD(T)": -10.2}, "spread_across_methods_in_powers_of_ten": 2.5, "in_ωB97M-V": {"set_by": "the products' parting", "ΔH_kJ_per_mol": 354, "log10_of_the_prefactor_of_exp(−ΔH/RT)_per_s": 17.9}}}, "species": [{"species": "Zn(NH2)(NMe2)", "name": "amido(dimethylamido)zinc", "formula": "C2H8N2Zn", "spin": "singlet", "starts_relaxed": {"by the learned potential": 32, "by DFT, until clearly higher": 1}, "in_PBE0-D3(BJ)": {"bonds_to_the_centre": [{"ligand": "NH2", "count": 1, "distances_Å": {"Zn–N": 1.797}, "bond_order": 0.58, "relaxed_force_constant_N_per_m": 308, "ligand's_intrinsic_charge_e": -0.66}, {"ligand": "NMe2", "count": 1, "distances_Å": {"Zn–N": 1.791}, "bond_order": 0.52, "relaxed_force_constant_N_per_m": 366, "ligand's_intrinsic_charge_e": -0.68}], "angles_degrees": {"N–Zn–N": [176]}, "centre's_charge_e": {"intrinsic": 1.34, "Bader": 1.06}, "dipole_moment_D": 0.84, "highest_filled_level_eV": -5.7, "orbital_gap_eV": 5.11, "zero_point_energy_kJ_per_mol": 279.0, "entropy_at_298_K_J_per_mol_K": 368, "strongest_harmonic_infrared_bands_[cm⁻¹,km/mol]": [[406, 125], [1023, 97], [1242, 64], [2953, 266], [2974, 137]], "atoms_Å": "Zn 0.000 0.000 0.000; N -1.496 -0.974 -0.207; H -1.422 -1.976 -0.117; H -2.326 -0.673 0.282; C 2.246 1.210 1.277; N 1.485 0.997 0.076; C 2.032 1.701 -1.052; H 3.289 0.876 1.165; H 2.282 2.275 1.558; H 1.819 0.665 2.122; H 1.445 1.524 -1.955; H 2.057 2.790 -0.885; H 3.066 1.388 -1.266"}}, {"species": "Zn(NMe2)", "name": "(dimethylamido)zinc", "formula": "C2H6NZn", "spin": "doublet", "⟨S²⟩_in_ωB97M-V": 0.757, "starts_relaxed": {"by the learned potential": 16, "by DFT, until clearly higher": 1}, "in_PBE0-D3(BJ)": {"bonds_to_the_centre": [{"ligand": "NMe2", "count": 1, "distances_Å": {"Zn–N": 1.901}, "bond_order": 0.55, "relaxed_force_constant_N_per_m": 124, "ligand's_intrinsic_charge_e": -0.63}], "centre's_charge_e": {"intrinsic": 0.63, "Bader": 0.44}, "centre's_intrinsic_spin_population": 0.62, "dipole_moment_D": 0.4, "highest_filled_level_eV": -5.56, "orbital_gap_eV": 2.89, "zero_point_energy_kJ_per_mol": 210.8, "entropy_at_298_K_J_per_mol_K": 327, "strongest_harmonic_infrared_bands_[cm⁻¹,km/mol]": [[1134, 40], [1213, 32], [2951, 270], [2992, 95], [3089, 51]], "atoms_Å": "Zn 0.000 0.000 0.000; C -0.629 2.073 -1.880; N -0.635 1.727 -0.480; C -1.836 2.188 0.172; H -1.502 1.699 -2.439; H -0.629 3.167 -1.989; H 0.272 1.698 -2.372; H -1.877 3.286 0.138; H -1.845 1.897 1.226; H -2.767 1.821 -0.289"}}, {"species": "NH2", "name": "aminyl radical", "formula": "H2N", "smiles": "[NH2]", "spin": "doublet", "⟨S²⟩_in_ωB97M-V": 0.753}], "run_times": ["search over shapes, conformers and spins, with the learned potential OrbMol-v2, 3 runs (3 to 13 atoms): 13 to 38 s each on 4 vCPUs (AMD EPYC).", "PBE0-D3(BJ) relaxations and vibrations, in the DFT code, 3 runs (3 to 13 atoms): 11 to 153 s each on 4 vCPUs (AMD EPYC).", "single points in four functionals, with PBE0's charges and bond orders, in the DFT code, 3 runs (3 to 13 atoms): 13 to 119 s each on 4 vCPUs (AMD EPYC).", "CCSD(T) in a triple-zeta basis, and MP2 in a quadruple-zeta one, in the DFT code (13 atoms): 73 s on 16 vCPUs (AMD EPYC).", "CCSD(T) in a triple-zeta basis, and MP2 in a quadruple-zeta one, in the DFT code (10 atoms): 330 s on 8 vCPUs (AMD EPYC).", "CCSD(T) in a triple-zeta basis, and MP2 in a quadruple-zeta one, in the DFT code (3 atoms): 6 s on 4 vCPUs (AMD EPYC).", "PBE0-D3(BJ) single points of the two unrelaxed fragments, in the DFT code (10 atoms): 11 s on 4 vCPUs (AMD EPYC)."]}